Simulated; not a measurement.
{"material": "amorphous Mg₄₀Al₃₉Si₂₁ oxide", "family": "silicate glasses and oxynitrides", "design": {"base": "Si", "second": "Al", "second_percent": 39, "third": "Mg", "third_percent": 40, "fourth": null, "fourth_percent": 0, "nitrogen": 0}, "nominal_atomic_percent": {"Al": 16.22, "Mg": 16.63, "O": 58.42, "Si": 8.73}, "method": "One cell of this glass, which learned potentials quenched from the melt and DFT then relaxed. One cell's values scatter about the glass's. Springs kept the hot anions from pairing. So fast a quench leaves more disorder than a real glass has, and the composition may really crystallise or unmix. VASP then calculated the cells in r²SCAN+rVV10 at one k-point, without spin. A cell counts as relaxed if no force is over 0.15 eV/Å. A learned potential proposes how the ions follow a strain or a field, and directions in which it slides are pinned. That can leave one cell's modulus a fifth too high. The moduli are Voigt's averages, an upper bound. Neighbours are counted within 1.32 times the cation's usual distance to its three nearest anions, and their means are over the cations. The mean bond length averages each kind of bond's median. The formation energy is from the elements' crystals and molecules, whose runs had their own cutoff and k-meshes, with no correction. The electrons' responses are plain r²SCAN's. The spectrum is of independent electrons on a finer mesh, with the empty bands raised by HSE06's shift. Tauc's line is fitted where α is 30,000 to 200,000 per cm, and no gap is given where it ends well below the cells' lowest transitions. The index is at 633 nm, from ε∞ in a finite field, with that spectrum's dispersion.", "check_against_measurements": {"summary": "Against measurements on dense films and bulk glasses of oxides and oxynitrides, this method's mean error, and its root-mean-square error in a change, were: density 1% low and 5% (45 cases); Young's modulus 18% low and 21% (29 cases); index 1% high and 3% (34 cases); dielectric constant κ 3% low and 37% (76 cases); Tauc gap 13% low and 23% (31 cases, and 1 with no value). Over amorphous materials of all sorts, they were 1% high and 2% for 50 bond lengths, and 1% high and 13% for 53 coordination numbers. No formation energy or thermal conductivity was compared.", "properties": {"density": {"bar": "met", "least_change_taken_as_resolved": "12%"}, "Young's modulus": {"bar": "missed, with an error in a change of 21% (23% among films), against a bar of 11% and 64% for predicting no change", "least_change_taken_as_resolved": "26%"}, "refractive index": {"bar": "missed, with an error in a change of 4.1% among films, against a bar of 3.5% and 19% for predicting no change", "least_change_taken_as_resolved": "7%"}, "dielectric constant κ": {"bar": "missed, with an error in a change of 37% (45% among films), against a bar of 15% and 90% for predicting no change", "least_change_taken_as_resolved": "57%"}, "Tauc gap": {"bar": "missed, with an error in a change of 23%, against a bar of 9% and 39% for predicting no change", "least_change_taken_as_resolved": "26%"}, "mean bond length": {"bar": "missed, with an error in a change of 2.7% among films, against a bar of 2% and 22% for predicting no change", "least_change_taken_as_resolved": "4%"}, "mean coordination number": {"bar": "missed, with an error in a change of 13% (15% among films), against a bar of 10% and 69% for predicting no change", "least_change_taken_as_resolved": "17%"}}}, "atoms_in_the_cell": {"Al": 16, "Mg": 16, "O": 58, "Si": 9}, "density_g_per_cm3": 2.856, "youngs_modulus_gpa": 109.829, "mean_coordination": 4.341, "mean_bond_length_angstrom": 1.846, "formation_energy_ev_per_atom": -3.063, "static_dielectric_constant": 7.812, "refractive_index": 1.62, "tauc_gap_ev": 5.416, "bulk_modulus_gpa": 77.703, "shear_modulus_gpa": 43.43, "electronic_dielectric_constant": 2.585, "hse06_gap_between_levels_at_gamma_ev": 5.285, "failures": [], "structure_from_the_learned_potential": {"cubic_cell_side_angstrom": 10.53, "positions_angstrom": {"Al": [[3.857, 8.002, 4.593], [2.943, 0.33, 4.014], [9.629, 4.512, 7.809], [8.763, 7.704, 3.848], [5.339, 1.967, 8.318], [10.255, 1.282, 7.562], [4.877, 0.726, 0.723], [8.93, 0.152, 4.91], [9.864, 9.699, 0.021], [7.263, 9.275, 1.12], [2.733, 6.562, 10.155], [6.944, 4.3, 9.355], [5.584, 6.795, 10.196], [4.233, 4.958, 8.319], [3.123, 5.726, 3.192], [1.995, 0.622, 0.181]], "Mg": [[7.831, 5.646, 6.261], [7.742, 6.538, 1.376], [3.755, 7.484, 7.244], [1.348, 3.236, 9.195], [0.947, 8.423, 8.72], [5.948, 10.427, 3.669], [0.829, 7.538, 2.359], [1.532, 2.981, 2.167], [0.859, 9.312, 5.564], [3.742, 3.627, 0.442], [6.601, 3.485, 1.449], [9.207, 3.403, 0.7], [0.04, 5.051, 4.477], [3.931, 8.695, 1.785], [7.626, 1.148, 9.329], [6.628, 2.565, 5.633]], "O": [[9.473, 8.351, 9.461], [2.59, 7.577, 8.78], [0.252, 5.309, 8.918], [8.325, 10.464, 0.364], [3.973, 3.581, 4.719], [0.556, 3.873, 0.494], [8.253, 2.943, 2.3], [1.462, 1.33, 7.968], [10.231, 0.607, 5.98], [6.834, 1.9, 7.477], [3.07, 1.849, 3.132], [4.671, 6.311, 4.034], [2.029, 5.234, 4.56], [9.119, 0.153, 8.39], [8.318, 1.998, 4.812], [5.846, 10.124, 1.717], [3.528, 5.25, 6.762], [0.0, 3.263, 3.52], [2.732, 7.447, 2.953], [2.562, 0.536, 5.685], [5.606, 0.917, 9.689], [0.851, 1.113, 1.528], [5.304, 3.688, 8.887], [7.697, 7.37, 5.309], [6.791, 7.911, 0.141], [9.654, 4.97, 6.146], [1.921, 3.18, 6.301], [7.627, 2.953, 10.236], [9.524, 0.765, 3.198], [3.005, 4.874, 9.596], [5.524, 1.699, 4.123], [6.348, 5.253, 0.246], [6.476, 4.608, 5.361], [1.163, 6.578, 0.542], [7.204, 9.979, 5.132], [2.944, 4.435, 2.056], [0.917, 10.061, 9.869], [9.161, 5.483, 0.566], [7.559, 8.742, 7.476], [5.501, 4.083, 2.962], [10.473, 9.197, 1.651], [4.105, 7.121, 0.578], [10.354, 8.654, 7.155], [2.594, 8.141, 5.763], [7.249, 5.905, 3.136], [9.987, 2.859, 8.303], [7.945, 5.011, 8.145], [3.384, 10.301, 0.818], [9.656, 9.102, 4.473], [1.441, 10.059, 3.578], [2.603, 2.198, 10.33], [4.163, 9.557, 3.718], [4.939, 2.339, 1.515], [5.112, 6.462, 8.536], [5.273, 8.257, 5.958], [10.061, 6.596, 3.417], [7.922, 8.351, 2.435], [3.945, 1.98, 7.362]], "Si": [[6.039, 5.288, 3.953], [4.513, 2.721, 3.335], [2.868, 4.312, 5.612], [0.127, 5.411, 0.01], [9.16, 2.413, 3.495], [9.062, 9.056, 8.026], [6.866, 8.599, 5.988], [2.498, 1.69, 6.787], [0.286, 10.503, 2.556]]}}, "structure_relaxed_by_dft": {"cubic_cell_side_angstrom": 10.518, "positions_angstrom": {"Al": [[3.837, 7.994, 4.588], [2.947, 0.329, 4.008], [9.625, 4.5, 7.797], [8.75, 7.694, 3.844], [5.332, 1.97, 8.304], [10.244, 1.276, 7.559], [4.861, 0.727, 0.716], [8.926, 0.147, 4.911], [9.853, 9.676, 0.024], [7.253, 9.278, 1.124], [2.732, 6.554, 10.148], [6.944, 4.297, 9.352], [5.586, 6.795, 10.184], [4.235, 4.955, 8.303], [3.122, 5.719, 3.181], [1.988, 0.62, 0.174]], "Mg": [[7.821, 5.635, 6.264], [7.742, 6.54, 1.38], [3.755, 7.494, 7.244], [1.36, 3.235, 9.188], [0.95, 8.413, 8.697], [5.947, 10.412, 3.665], [0.829, 7.529, 2.358], [1.535, 2.973, 2.162], [0.858, 9.283, 5.551], [3.743, 3.628, 0.438], [6.594, 3.483, 1.447], [9.202, 3.384, 0.706], [0.039, 5.051, 4.469], [3.931, 8.687, 1.786], [7.611, 1.142, 9.309], [6.611, 2.553, 5.623]], "O": [[9.459, 8.332, 9.454], [2.589, 7.574, 8.777], [0.261, 5.3, 8.903], [8.322, 10.458, 0.366], [3.959, 3.569, 4.707], [0.564, 3.866, 0.495], [8.238, 2.943, 2.307], [1.461, 1.325, 7.967], [10.231, 0.602, 5.977], [6.828, 1.887, 7.462], [3.063, 1.842, 3.117], [4.664, 6.306, 4.033], [2.025, 5.235, 4.548], [9.103, 0.147, 8.374], [8.312, 1.994, 4.822], [5.834, 10.124, 1.713], [3.528, 5.236, 6.749], [0.005, 3.261, 3.515], [2.729, 7.443, 2.954], [2.574, 0.547, 5.677], [5.589, 0.91, 9.669], [0.834, 1.113, 1.514], [5.311, 3.689, 8.874], [7.693, 7.358, 5.308], [6.785, 7.913, 0.147], [9.642, 4.964, 6.136], [1.896, 3.182, 6.289], [7.618, 2.943, 10.23], [9.512, 0.765, 3.2], [3.006, 4.87, 9.58], [5.52, 1.696, 4.107], [6.343, 5.252, 0.249], [6.472, 4.598, 5.356], [1.165, 6.566, 0.546], [7.203, 9.966, 5.129], [2.944, 4.423, 2.052], [0.909, 10.049, 9.85], [9.143, 5.468, 0.561], [7.534, 8.73, 7.477], [5.491, 4.085, 2.953], [10.461, 9.176, 1.648], [4.105, 7.113, 0.582], [10.33, 8.629, 7.137], [2.582, 8.14, 5.768], [7.245, 5.906, 3.135], [9.974, 2.85, 8.306], [7.945, 5.001, 8.141], [3.373, 10.283, 0.814], [9.655, 9.088, 4.46], [1.444, 10.049, 3.571], [2.608, 2.196, 10.322], [4.162, 9.544, 3.714], [4.931, 2.338, 1.509], [5.109, 6.46, 8.525], [5.262, 8.25, 5.947], [10.044, 6.586, 3.402], [7.899, 8.358, 2.448], [3.933, 2.016, 7.355]], "Si": [[6.031, 5.286, 3.95], [4.503, 2.722, 3.318], [2.858, 4.306, 5.599], [0.126, 5.402, 0.009], [9.148, 2.41, 3.501], [9.043, 9.035, 8.017], [6.854, 8.586, 5.983], [2.489, 1.697, 6.78], [0.283, 10.486, 2.553]]}}, "run_times": ["melt and quench on the learned potential PET-MAD-S 1.6 (with VASP's single points, to correct its pressure), 6 runs (96 to 101 atoms): 4,959 to 6,623 s each on 4 vCPUs (AMD EPYC).", "r²SCAN+rVV10 relaxation in VASP, 6 runs (96 to 101 atoms): 188 to 387 s each on 16 vCPUs (AMD EPYC, Intel Xeon).", "r²SCAN response to a field in VASP, 4 runs (98 to 101 atoms): 632 to 1,093 s each on 16 vCPUs (AMD EPYC).", "r²SCAN+rVV10 force constants in VASP, 4 runs (98 to 101 atoms): 436 to 719 s each on 16 vCPUs (AMD EPYC).", "r²SCAN+rVV10 elastic constants in VASP, 6 runs (96 to 101 atoms): 551 to 1,120 s each on 16 vCPUs (AMD EPYC, Intel Xeon).", "HSE06 levels in VASP, 4 runs (98 to 101 atoms): 81 to 141 s each on 16 vCPUs (AMD EPYC).", "r²SCAN optical spectrum in VASP, 4 runs (98 to 101 atoms): 276 to 647 s each on 16 vCPUs (AMD EPYC, Intel Xeon)."]}